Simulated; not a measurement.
{"material": "an amorphous solid of 20.0% Na₂O, 80.0% SiO₂ by moles", "nominal_atomic_percent": {"Na": 13.33, "O": 60.0, "Si": 26.67}, "how_its_cells_were_made": "The learned potential PET-MAD-S 1.6 cooled 6 melts of about 100 atoms (starting temperature 3900 to 4400 K) at 85 to 96 K/ps, with its pressure corrected to DFT's, to 45% of their starting temperature, and then to 300 K in a few ps. VASP, in r²SCAN+rVV10 without spin, then relaxed each glass's atoms and volume at 0 K. Springs kept the hot anions from pairing. So fast a quench leaves more disorder than a real glass has, and the composition may really crystallise or unmix.", "cell": "Number 4 of 6. One cell's values scatter about the glass's.", "atoms_in_the_cell": {"Na": 14, "O": 61, "Si": 27}, "structure": {"method": "A learned potential's quench, last relaxed in r²SCAN+rVV10 by our DFT code.", "cubic_cell_side_angstrom": 11.403, "positions_angstrom": {"Na": [[2.5, 4.05, 1.03], [11.24, 3.91, 3.29], [7.11, 10.87, 0.99], [0.01, 1.19, 5.3], [5.92, 1.26, 9.57], [7.36, 6.45, 8.3], [5.07, 3.95, 7.28], [7.24, 1.76, 6.52], [5.31, 7.59, 5.76], [0.4, 2.11, 9.61], [4.29, 9.33, 2.23], [1.97, 10.39, 8.71], [8.43, 2.74, 3.46], [2.9, 3.31, 4.48]], "O": [[3.29, 11.34, 6.77], [7.63, 8.74, 5.08], [6.29, 5.79, 6.4], [6.32, 10.2, 3.25], [10.9, 8.69, 1.56], [2.23, 2.76, 10.69], [3.71, 2.75, 2.37], [10.59, 1.7, 3.18], [1.86, 5.04, 3.13], [6.11, 7.74, 3.2], [8.87, 4.55, 8.72], [10.47, 5.16, 5.9], [3.71, 1.26, 8.97], [5.35, 9.78, 6.41], [8.48, 8.87, 2.55], [0.72, 3.23, 5.45], [7.02, 5.03, 10.35], [6.74, 0.11, 7.94], [8.94, 7.13, 6.76], [7.66, 0.78, 4.36], [5.4, 9.6, 0.29], [10.65, 3.97, 10.55], [5.86, 1.08, 2.31], [3.66, 7.96, 10.33], [6.15, 5.93, 1.28], [4.53, 1.54, 0.06], [8.35, 2.82, 10.7], [3.91, 6.66, 2.44], [10.44, 7.5, 4.72], [8.27, 5.86, 4.56], [3.43, 9.73, 4.67], [4.42, 5.46, 10.73], [3.41, 0.11, 1.92], [1.98, 7.74, 3.75], [5.76, 5.28, 3.87], [1.86, 6.02, 10.19], [1.52, 6.95, 1.36], [9.62, 11.05, 1.67], [9.42, 3.93, 1.62], [1.59, 5.51, 6.6], [5.27, 9.48, 9.0], [3.59, 6.22, 8.28], [2.04, 9.46, 1.13], [1.31, 1.08, 7.86], [10.75, 6.3, 9.32], [11.39, 4.03, 8.04], [1.36, 7.64, 8.22], [0.56, 8.28, 10.66], [3.02, 7.68, 6.19], [7.45, 8.96, 7.7], [3.39, 2.64, 6.68], [6.17, 7.39, 10.38], [10.59, 9.96, 3.84], [7.2, 3.51, 5.22], [10.44, 1.76, 0.42], [0.94, 9.23, 5.63], [9.81, 9.53, 6.32], [0.76, 0.23, 1.63], [6.66, 3.06, 8.58], [2.36, 0.1, 10.88], [4.98, 0.46, 4.74]], "Si": [[10.42, 4.71, 9.14], [4.36, 1.49, 1.72], [0.73, 7.05, 9.63], [6.21, 10.07, 7.81], [5.48, 6.31, 2.7], [0.4, 4.37, 6.46], [5.15, 8.72, 10.43], [4.27, 10.76, 5.67], [7.2, 8.88, 3.53], [3.17, 1.54, 10.48], [3.41, 6.4, 9.91], [10.7, 0.94, 1.81], [2.36, 6.7, 7.31], [9.52, 6.34, 5.45], [2.13, 11.09, 1.03], [10.81, 9.02, 5.13], [6.3, 0.39, 3.75], [2.32, 8.61, 5.04], [6.88, 5.04, 5.11], [2.29, 6.48, 2.74], [9.66, 3.21, 0.26], [9.91, 9.64, 2.4], [7.67, 3.75, 9.55], [5.96, 5.94, 11.09], [8.44, 8.66, 6.48], [0.9, 8.35, 0.86], [2.83, 1.42, 7.51]]}}, "density": {"method": "The volume that VASP's r²SCAN+rVV10 gave after the learned potential's quench.", "known_error": "It was 4% from the measured density (root mean square) in 45 oxide glasses and dense films.", "g_per_cm3": 2.3}, "thermal_conductivity": {"method": "Calculated by the harmonic theory of Allen and Feldman, in r²SCAN+rVV10 without spin, by our plane-wave PAW DFT code. That relaxed the cell's atoms again at its volume, to 0.003 eV/Å, and found its force constants by perturbation theory, at 500 eV and Γ. They were interpolated to 4×4×4 wavevectors, with the long-ranged forces of the Born charges. A mode's diffusivity sums its couplings to the others by the heat flux, and we gave that sum's delta function a Gaussian's standard deviation of 1.3 meV, which is four spacings of the lower half of the modes. The modes have Bose–Einstein statistics, and the structure is frozen at every temperature. Anharmonicity, the long free paths of sound waves, any electrons' heat and a film's interfaces are left out.", "known_error": "It usually reads low, and it failed its check on films. For about 55 bulk oxide glasses at room temperature, it gave a median 0.8 of the measured value, and 0.65 to 1.1 for eight in ten. About a quarter of those were measured as diffusivities, which we multiplied by our own heat capacities. For 19 oxide and nitride films the median was 0.8 too, but that range was 0.5 to 1.6, and it predicted the changes between one laboratory's films no better than assuming none. In–Zn and In–Ga–Zn oxides read 0.45 to 0.75, and no oxide of Hf or Zr could be checked. Other temperatures are nearly unchecked, and the cold values can be much lower still, as Si₃N₄'s was at 100 K.", "at_300_k_w_per_m_k": 0.753, "along_x_y_and_z_at_300_k_w_per_m_k": [0.818, 0.624, 0.817], "by_temperature_w_per_m_k": {"100 K": 0.411, "150 K": 0.549, "200 K": 0.641, "250 K": 0.705, "300 K": 0.753, "400 K": 0.819, "500 K": 0.861, "600 K": 0.889}}, "dielectric_response": {"method": "Perturbation theory in r²SCAN+rVV10 by our DFT code, on a shifted 2×2×2 mesh, with the ions' part from the harmonic modes at Γ. One soft mode can dominate that part in a cell.", "known_error": "These weren't themselves checked against measurements. In 356 oxide cells both constants were a median 2% above those of a method in VASP, whose static constant erred by about 25% against measured oxides. That one was 1.6 to 1.8 times too high for five of nine films with much La or Zr, and only 0.4 to 0.6 of the four highest measured constants, those of Nb₂O₅, SrTa₂O₆, LaLuO₃ and a bismuth borate.", "electronic_dielectric_constant": 2.19, "static_dielectric_constant": 5.44, "mean_born_charges_e": {"Na": 1.07, "O": -1.58, "Si": 3.02}}, "run_times": ["r²SCAN+rVV10 relaxation, perturbation theory with a field and Allen–Feldman sums in our DFT code (102 atoms): 464 s on 16 vCPUs (AMD EPYC)."]}